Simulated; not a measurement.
{"formula": "Ti3Fe2Ga3", "space_group": "P-62m", "property": "surface energy and work function", "of": {"face": "(0 0 0 1)", "terminations": ["Fe2Ga3, with 3 Ti at 1.53 Å beneath it as cut", "3 Ti, with Fe2Ga3 at 1.53 Å beneath it as cut"]}, "method": {"name": "r²SCAN on a slab", "program": "dft", "known_error": "In our r²SCAN tests on four faces of Fe and Ni, work functions were 0.25 to 1.0 eV too low, and Fe's mean surface energy matched measurement; other magnets' are untested."}, "notes": ["The slab was started in the crystal's magnetic order, and no other was tried at the face.", "The surface stress is rough: in our test on one face of a metal, it went from 0.8 to 1.9 N/m with the mesh and the thickness.", "The moments are sizes, for each element's outermost atoms, however deep those lie. Each is within a sphere whose radius is about 0.4 of its atom's shortest bond, so a change in that bond at the face changes the value by that alone.", "The cut breaks 23.5 Ti–Ga (2.76 to 2.87 Å), 15.7 Ti–Fe (2.51 Å), 7.8 Ga–Ga (3.07 Å) and 7.8 Ti–Ti (3.07 Å) bonds per nm², for the two new faces together.", "The slab's two sides differ, so its energy and stress are their means, and any pair of numbers is in the order of the terminations.", "The slab is bare and stoichiometric. A learned potential (PET-OMat) chose its cut and starting positions, from which r²SCAN relaxed it, with its middle held. A reconstruction may have been missed, and no other thickness was tried.", "The remaining notes are on the crystal's structure and ground state.", "r²SCAN puts the magnetic metals Cr, Fe and Co too low in energy beside many of their compounds, so one that has been made can seem unstable, most of all where that element is among its competing phases.", "r²SCAN can give a metal moments that are too large, or that the real one lacks, and can choose the wrong order."], "values": {"mean_surface_energy_J_per_m2": 1.68, "work_function_eV": [3.97, 3.18], "mean_tensile_surface_stress_averaged_over_directions_N_per_m": 1.6, "outer_atoms_move_out_from_slab_middle_A": [{"Fe": 0.12, "Ga": -0.14}, {"Ti": -0.15}], "moment_within_spheres_of_topmost_atoms_μB": [{"Fe": 2.83, "Ti": 0.54}, {"Fe": 1.44, "Ti": 0.74}], "their_moment_within_spheres_in_the_crystal_μB": [{"Fe": 1.85, "Ti": 0.5}, {"Fe": 1.85, "Ti": 0.5}]}, "structure": {"cell": {"a": 6.645, "c": 3.067}, "sites": [["Ti", "3f", 0.4202, 0, 0], ["Fe", "2d", "1/3", "2/3", 0.5], ["Ga", "3g", 0.7652, 0, 0.5]], "relaxed_in": "r²SCAN", "starting_structure": "a calculated one, made by putting other elements into a structure from the Materials Project or the Crystallography Open Database and relaxing it with the learned potential PET-OMat", "slab": {"atoms": 32, "thickness_A": 12.3, "surface_cell": {"a": 6.65, "b": 6.65, "gamma": 120.0}}}, "ground_state": {"method": "r²SCAN", "program": "dft", "energy_above_hull_meV_per_atom": 88, "magnetic_order": "ferrimagnetic"}, "run_times": {"this_property": ["The learned potential PET-OMat, first guess at the structure, which DFT may not use (8 atoms): 8 s on 4 vCPUs (AMD EPYC).", "The learned potential PET-OMat, screening and relaxations of candidate slabs, 3 runs (at most 96 atoms): from 31 s (1 face) to 2.4 min (9 faces) on 16 vCPUs (AMD EPYC), summing to 3.7 min.", "r²SCAN relaxation in a fixed cell, 5 runs (spin-polarised, cell with vacuum): from 33 s (32 atoms, 36 k-points, 4 steps) to 3.3 min (32 atoms, 48 k-points, 5 steps) on 16 vCPUs, summing to 10 min.", "r²SCAN single point, 9 runs (spin-polarised): from 31 s (8 atoms, 1,782 k-points) to 2.6 min (32 atoms, 90 k-points, cell with vacuum) on 16 vCPUs, summing to 13 min.", "Together these used 7.3 vCPU-hours.", "These runs were for 5 cuts of its faces together."]}}